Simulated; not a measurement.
{"formula": "Li3Pm2DySe6", "space_group": "C2/m", "property": "effective masses", "method": {"name": "r²SCAN without spin–orbit coupling or phonons, as the bare bands' conductivity masses, averaged over each edge's carriers at 300 K", "program": "Our DFT code and BoltzTraP2 26.3.1", "known_error": "We have no test with 4f electrons in the core, and in our tests against HSE06 with spin–orbit coupling, r²SCAN's mean masses were 8% off for the electrons of 12 semiconductors and 13% off for the holes of nine, which were mostly too light."}, "notes": ["A carrier's mass is the harmonic mean over directions.", "The distance to the next band is the least at one k-point, among the states within 0.1 eV of the edge.", "Real 4f levels, which are left out, can lie within the gap, and then take the place of a band edge.", "Coordinates of k are in the reciprocal axes of the conventional cell.", "The remaining notes are on the crystal's structure and ground state.", "Pm and Dy are calculated as trivalent, with their 4f electrons held in the core, so those moments and levels are left out. Their PAW files are pslibrary's, regenerated with an added f projector that was set by agreement with VASP.", "The gap in r²SCAN is typically 20 to 30% too narrow, by our tests."], "structure": {"cell": {"a": 7.157, "b": 12.4, "c": 6.935, "beta": 110.07}, "sites": [["Li", "2a", 0, 0, 0], ["Li", "4g", 0, 0.3365, 0], ["Pm", "4h", 0, 0.1669, 0.5], ["Dy", "2d", 0, 0.5, 0.5], ["Se", "4i", 0.2579, 0, 0.7537], ["Se", "8j", 0.2481, 0.3369, 0.7552]], "relaxed_in": "r²SCAN", "starting_structure": "a calculated one from the Alexandria database"}, "values": {"electron_mass_mₑ": 0.45, "electron_masses_by_direction_mₑ": {"along b": 0.42, "along a": 0.42, "normal to the ab plane": 0.52}, "electron_density_of_states_mass_mₑ": 1.1, "effective_density_of_conduction_states_at_300_K_per_cm3": 3e+19, "conduction_bottom_at": "zone-boundary point k = (0, 1, 0)", "distance_to_the_next_conduction_band_eV": 0.53, "hole_mass_mₑ": 0.75, "hole_masses_by_direction_mₑ": {"normal to the ab plane": 0.34, "along b": 1.9, "along a": 1.9}, "hole_density_of_states_mass_mₑ": 1.7, "effective_density_of_valence_states_at_300_K_per_cm3": 5.8e+19, "valence_top_at": "Γ", "distance_to_the_next_valence_band_eV": 0.11}, "ground_state": {"method": "r²SCAN", "program": "our DFT code", "energy_above_hull_meV_per_atom": 2, "magnetic_order_without_4f_moments": "none"}, "run_times": {"this_property": ["Our DFT code, r²SCAN single point with band energies, 6 runs (12 atoms, 36 k-points): from 5 s (bands at 64 k-points) to 29 s (bands at 264 k-points) on 16 vCPUs, summing to 71 s.", "BoltzTraP2, band interpolation and Boltzmann transport (12 atoms, 5 bands, 716 irreducible k-points): 48 s on 4 vCPUs (AMD EPYC).", "Together these used 22 vCPU-minutes."]}}